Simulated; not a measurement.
{"formula": "Ta1.25V0.75O5", "space_group": "C2/c", "property": "random alloy", "of": {"alloy": "(Ta1-xVx)2O5", "x": 0.375}, "method": {"name": "r²SCAN on a special quasirandom cell of 112 atoms, at 0 K and without the entropy of mixing; the gap is HSE06's without spin–orbit coupling, self-consistent on one k-point, plus what a dense mesh adds in the end members, and with degenerate band edges averaged", "program": "The DFT code, and icet 4.0 for the arrangement", "known_error": "In our tests on 25 oxides of early transition metals to which it gave 2 to 4 eV, HSE06 missed the measured gap, mostly an edge of absorption, by 0.4 eV on average, and was usually too wide."}, "notes": ["The formation energy is relative to bcc Ta, bcc V and O₂ molecules.", "Coordinates of k are in the reciprocal axes of the conventional cell."], "caution": "Some of these results are doubtful; see the notes after them.", "values": {"band_gap_eV": 3.2, "band_gap_with_spin_orbit_eV": 3.19, "gap_type": null, "bowing_at_this_x_eV": null, "end_members_gaps_in_this_structure_eV": {"Ta2O5": 4.73, "V2O5": 2.64}, "mixing_energy_meV_per_atom": 21.1, "interaction_parameter_eV_per_shared_site": 0.316, "formation_energy_eV_per_atom": -2.821, "density_g_per_cm3": 7.2, "volume_Å3_per_atom": 11.34, "volume_above_vegards_law_percent": 0.5}, "structure": {"cell": {"a": 12.475, "b": 4.787, "c": 5.473, "beta": 103.65}, "sites": [[{"Ta": 0.625, "V": 0.375}, "8f", 0.1403, 0.2439, 0.2542], ["O", "4e", 0, 0.1068, 0.25], ["O", "8f", 0.1097, 0.4444, 0.978], ["O", "8f", 0.2045, 0.0683, 0.6304]], "relaxed_in": "r²SCAN", "starting_structure": "one between the relaxed Ta2O5 and V2O5, both begun in the structure of Ta2O5, which is a calculated one from the Open Quantum Materials Database"}, "ground_state": {"method": "r²SCAN", "program": "dft", "energy_above_hull_meV_per_atom": 81}, "notes_on_the_results": {"notes": ["The conduction bottom has only 29% of its weight near k = (0.78, 0.01, −0.27), unlike an end member's, so the gap counts as neither direct nor indirect. It may be narrower in a larger cell.", "The bowing has no value, since a band edge is unlike the end members'. Taken as they stand, the gaps would give 3.52 eV.", "That figure is of the gap from Γ to near k = (0.78, 0.01, −0.27), which is 4.82 eV in Ta2O5 and 2.69 in V2O5.", "Among measured and predicted phases the hull is of TaVO5 (Pnma) and Ta9VO25 (I-4), and lies 60 meV per atom below the end members in this structure, from which the mixing energy is taken.", "The structure is the supercell's average, in Ta2O5's symmetry, and the atoms lie up to 0.18 Å from its sites. A learned potential took the relaxation's first steps, and DFT finished it."]}, "run_times": {"this_property": ["r²SCAN single point, 3 runs (14 atoms): from 3 s (48 k-points) to 30 s (240 k-points) on 4 vCPUs (Intel Xeon), summing to 59 s.", "r²SCAN relaxation (14 atoms, 60 k-points, 6 steps): 5 s on 16 vCPUs (Intel Xeon).", "r²SCAN single point with band energies, 2 runs (14 atoms, 60 k-points): 5 s (bands at 39 k-points) and 8 s (bands at 134 k-points) on 16 vCPUs (Intel Xeon).", "r²SCAN single point with band energies (14 atoms, 60 k-points, bands at 17 k-points): 3 s on one H100 GPU.", "r²SCAN+SOC single point with band energies (14 atoms, 48 k-points, bands at 12 k-points): 3 s on one H100 GPU.", "The learned potential PET-OMat, first guess at the structure, which DFT may not use (14 atoms): 11 s on 4 vCPUs (Intel Xeon).", "r²SCAN single point, 4 runs (14 atoms): from 7 s (64 k-points) to 15 s (280 k-points) on 4 vCPUs (AMD EPYC), summing to 45 s.", "r²SCAN relaxation (14 atoms, 64 k-points, 7 steps): 12 s on 4 vCPUs (AMD EPYC).", "r²SCAN relaxation (112 atoms, 2×2×2 k-mesh, 7 steps): 60 s on 16 vCPUs (AMD EPYC).", "r²SCAN single point with band energies, 2 runs: 8 s (14 atoms, 64 k-points, bands at 149 k-points) and 38 s (112 atoms, 1 k-point, bands at 10 k-points) on 16 vCPUs (AMD EPYC).", "r²SCAN single point with band energies, 4 runs (14 atoms): from 5 s (8 k-points, bands at 7 k-points) to 9 s (64 k-points, bands at 20 k-points) on 4 vCPUs (AMD EPYC), summing to 28 s.", "The learned potential PET-MAD, relaxations of the shaken end members, with the choice of their supercell (112 atoms): 50 s on 4 vCPUs (AMD EPYC).", "HSE06 single point with band energies, 4 runs (14 atoms, bands at 7 k-points): from 10 s (64 k-points) to 19 s (8 k-points) on 16 vCPUs (AMD EPYC), summing to 58 s.", "icet and the learned potential PET-MAD, search for a special quasirandom structure, and its relaxation to start DFT from (112 atoms): 99 s on 4 vCPUs (AMD EPYC).", "r²SCAN+SOC single point with band energies, 2 runs (14 atoms, 8 k-points, bands at 7 k-points): 12 to 13 s each on 4 vCPUs (AMD EPYC).", "HSE06 single point with unfolded bands (112 atoms, 1 k-point, bands at 7 k-points): 44 min on 16 vCPUs (AMD EPYC).", "Together these used 13 vCPU-hours and 5 s of an H100.", "Of these, the runs added for a random alloy's supercell (methods run: r²SCAN, a learned potential, HSE06, r²SCAN+SOC) used 13 vCPU-hours and 3 s of an H100.", "A calculation may also rest on runs that weren't added for it.", "Its runs, timed or not, include those on its pure end members."]}}